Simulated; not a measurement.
{"material": "amorphous Mg₀.₈La₀.₂O₁.₁ on GaN", "family": "amorphous insulators on GaN and silicon carbide", "design": {"channel": "GaN", "host": "Mg", "guest": "La", "share": 0.2, "nitrogen": 0}, "what": "one periodic stack of amorphous Mg₀.₈La₀.₂O₁.₁ and GaN(0001), with two interfaces", "formula": "Ga120La12Mg48H18N120O75", "method": "Quenched from the melt with the learned potential PET-MAD, and partly relaxed in r²SCAN with the channel's inner planes held. The barriers use this stack's line-up, HSE06 edges for the channel, and dielectric-dependent PBE0 edges for the vibrating glass. The channel is two mirrored halves, whose backs are capped with hydrogen and face each other across a gap.", "check_against_measurements": {"summary": "Barriers for holes were compared with 18 photoemission values from three groups, mostly of simple oxides on GaN. A change of insulator within one group's values was 0.63 eV off, against 1.03 eV for predicting no change, but among the metal oxides alone it was hardly better than predicting no change. Barriers for electrons failed the same check (1.6 eV off, no better than no change), and oxynitrides, the interface's own dipole and the other properties are unchecked.", "properties": {"barrier for holes": {"bar": "missed, with an error in a change of 0.63 eV, where 0.5 was allowed and predicting no change gives 1.03", "least_change_taken_as_resolved": "0.65 eV"}}, "failed": {"barrier for electrons": "an error in a change of 1.63 eV, against a bar of 0.50 and 1.60 for predicting no change"}}, "known_limit": "Against 12 measured cases on GaN and SiC, ten of this method's conduction edges were within about 0.8 eV, as often high as low. MgO's was about 3 eV too low, and that of an oxide of Al and Ti 1.5 eV too high. So a change in the barrier for electrons between insulators was no better than predicting none.", "caveats": ["By our own rule, a cell is partly crystallised if its cations' strongest Bragg peak is over half a perfect crystal's. Glassy ones have 0.15 to 0.4 of it, and some lie between.", "The hybrid's gaps of these glasses can miss those of real films by about 2 eV either way. Silica's is 9.9 eV against a measured 8.9 (Afanas'ev and Stesmans, 2000), and MgO's barriers on GaN are 2.3 eV for holes and 0.1 for electrons, against a measured 1.2 and 2.8 (Supardan and colleagues, 2019)."], "why_null": "On GaN, this method put the conduction edge about 3 eV too low for MgO, and 1.5 eV too high for an oxide of Al and Ti, so it gives no barrier for electrons for insulators like those.", "against_photoemission": "This very pair wasn't compared. In the check's MgO on GaN, the insulator's conduction edge over the channel's valence edge is 2.91 eV below one group's measured value, and the barrier for holes is 1.12 eV above one group's measured value. This design may miss by another amount.", "quench_ps": 13.8, "partly_crystallised": false, "strongest_bragg_peak_of_the_cations": 0.338, "barriers_ev": {"electrons": null, "holes": 1.498}, "r2scan_gap_at_one_k_point_ev": 2.28, "largest_force_left_ev_angstrom": 0.595, "structure_from_learned_potential": {"lattice_angstrom": [[9.567, 5.524, 0.0], [-9.567, 5.524, 0.0], [0.0, 0.0, 46.786]], "sites_fractional": [["Ga", 0.0015, 0.5056, 0.5991], ["Ga", 0.1637, 0.8357, 0.6001], ["Ga", 0.9998, 0.0074, 0.5992], ["Ga", 0.1719, 0.338, 0.5997], ["Ga", 0.332, 0.6679, 0.5994], ["Ga", 0.3342, 0.1702, 0.6018], ["Ga", 0.5004, 0.5014, 0.5983], ["Ga", 0.6645, 0.8339, 0.5967], ["Ga", 0.4988, 0.0016, 0.5981], ["Ga", 0.6646, 0.3363, 0.6], ["Ga", 0.8296, 0.6678, 0.5999], ["Ga", 0.8312, 0.1716, 0.5969], ["N", 0.1668, 0.6719, 0.5859], ["N", 0.3299, 0.002, 0.5866], ["N", 0.1689, 0.17, 0.5864], ["N", 0.3345, 0.5034, 0.5854], ["N", 0.4971, 0.8342, 0.5849], ["N", 0.4981, 0.3331, 0.5858], ["N", 0.6667, 0.6674, 0.5848], ["N", 0.833, 0.0042, 0.5851], ["N", 0.6643, 0.1705, 0.5851], ["N", 0.8326, 0.5028, 0.5865], ["N", 0.9971, 0.8364, 0.5869], ["N", 0.003, 0.3378, 0.5861], ["Ga", 0.167, 0.6676, 0.5441], ["Ga", 0.3325, 0.0005, 0.5445], ["Ga", 0.1677, 0.1673, 0.5444], ["Ga", 0.3335, 0.5005, 0.5439], ["Ga", 0.4991, 0.8331, 0.5436], ["Ga", 0.4995, 0.3326, 0.5442], ["Ga", 0.6668, 0.6662, 0.5435], ["Ga", 0.8338, 0.0006, 0.5435], ["Ga", 0.6661, 0.1674, 0.5436], ["Ga", 0.833, 0.5002, 0.5444], ["Ga", 0.9996, 0.8335, 0.5445], ["Ga", 0.0012, 0.3344, 0.5441], ["N", 0.0, 0.5, 0.5305], ["N", 0.1667, 0.8333, 0.5305], ["N", 0.0, 0.0, 0.5305], ["N", 0.1667, 0.3333, 0.5305], ["N", 0.3333, 0.6667, 0.5305], ["N", 0.3333, 0.1667, 0.5305], ["N", 0.5, 0.5, 0.5305], ["N", 0.6667, 0.8333, 0.5305], ["N", 0.5, 0.0, 0.5305], ["N", 0.6667, 0.3333, 0.5305], ["N", 0.8333, 0.6667, 0.5305], ["N", 0.8333, 0.1667, 0.5305], ["Ga", 0.0, 0.5, 0.4887], ["Ga", 0.1667, 0.8333, 0.4887], ["Ga", 0.0, 0.0, 0.4887], ["Ga", 0.1667, 0.3333, 0.4887], ["Ga", 0.3333, 0.6667, 0.4887], ["Ga", 0.3333, 0.1667, 0.4887], ["Ga", 0.5, 0.5, 0.4887], ["Ga", 0.6667, 0.8333, 0.4887], ["Ga", 0.5, 0.0, 0.4887], ["Ga", 0.6667, 0.3333, 0.4887], ["Ga", 0.8333, 0.6667, 0.4887], ["Ga", 0.8333, 0.1667, 0.4887], ["N", 0.1667, 0.6667, 0.475], ["N", 0.3333, 1.0, 0.475], ["N", 0.1667, 0.1667, 0.475], ["N", 0.3333, 0.5, 0.475], ["N", 0.5, 0.8333, 0.475], ["N", 0.5, 0.3333, 0.475], ["N", 0.6667, 0.6667, 0.475], ["N", 0.8333, 1.0, 0.475], ["N", 0.6667, 0.1667, 0.475], ["N", 0.8333, 0.5, 0.475], ["N", 0.0, 0.8333, 0.475], ["N", 1.0, 0.3333, 0.475], ["Ga", 0.1667, 0.6667, 0.4332], ["Ga", 0.3333, 1.0, 0.4332], ["Ga", 0.1667, 0.1667, 0.4332], ["Ga", 0.3333, 0.5, 0.4332], ["Ga", 0.5, 0.8333, 0.4332], ["Ga", 0.5, 0.3333, 0.4332], ["Ga", 0.6667, 0.6667, 0.4332], ["Ga", 0.8333, 1.0, 0.4332], ["Ga", 0.6667, 0.1667, 0.4332], ["Ga", 0.8333, 0.5, 0.4332], ["Ga", 0.0, 0.8333, 0.4332], ["Ga", 1.0, 0.3333, 0.4332], ["N", 0.0, 0.5, 0.4195], ["N", 0.1667, 0.8333, 0.4195], ["N", 0.0, 0.0, 0.4195], ["N", 0.1667, 0.3333, 0.4195], ["N", 0.3333, 0.6667, 0.4195], ["N", 0.3333, 0.1667, 0.4195], ["N", 0.5, 0.5, 0.4195], ["N", 0.6667, 0.8333, 0.4195], ["N", 0.5, 0.0, 0.4195], ["N", 0.6667, 0.3333, 0.4195], ["N", 0.8333, 0.6667, 0.4195], ["N", 0.8333, 0.1667, 0.4195], ["Ga", 0.0, 0.5, 0.3777], ["Ga", 0.1667, 0.8333, 0.3777], ["Ga", 0.0, 0.0, 0.3777], ["Ga", 0.1667, 0.3333, 0.3777], ["Ga", 0.3333, 0.6667, 0.3777], ["Ga", 0.3333, 0.1667, 0.3777], ["Ga", 0.5, 0.5, 0.3777], ["Ga", 0.6667, 0.8333, 0.3777], ["Ga", 0.5, 0.0, 0.3777], ["Ga", 0.6667, 0.3333, 0.3777], ["Ga", 0.8333, 0.6667, 0.3777], ["Ga", 0.8333, 0.1667, 0.3777], ["N", 0.1667, 0.6667, 0.364], ["N", 0.3333, 1.0, 0.364], ["N", 0.1667, 0.1667, 0.364], ["N", 0.3333, 0.5, 0.364], ["N", 0.5, 0.8333, 0.364], ["N", 0.5, 0.3333, 0.364], ["N", 0.6667, 0.6667, 0.364], ["N", 0.8333, 1.0, 0.364], ["N", 0.6667, 0.1667, 0.364], ["N", 0.8333, 0.5, 0.364], ["N", 0.0, 0.8333, 0.364], ["N", 1.0, 0.3333, 0.364], ["H", 0.3333, 1.0, 0.3422], ["H", 0.1667, 0.1667, 0.3422], ["H", 0.3333, 0.5, 0.3422], ["H", 0.5, 0.8333, 0.3422], ["H", 0.6667, 0.6667, 0.3422], ["H", 0.6667, 0.1667, 0.3422], ["H", 0.8333, 0.5, 0.3422], ["H", 0.0, 0.8333, 0.3422], ["H", 1.0, 0.3333, 0.3422], ["Ga", 0.0022, 0.4965, 1.0], ["Ga", 0.1732, 0.8314, 0.0007], ["Ga", 0.0075, 0.9954, 0.0016], ["Ga", 0.1689, 0.3266, 0.9996], ["Ga", 0.3355, 0.6632, 0.0009], ["Ga", 0.3388, 0.1646, 0.999], ["Ga", 0.5027, 0.4955, 0.9986], ["Ga", 0.668, 0.8303, 0.0021], ["Ga", 0.5059, 0.9978, 0.0], ["Ga", 0.6715, 0.3291, 0.9982], ["Ga", 0.8356, 0.6642, 0.0008], ["Ga", 0.8389, 0.1636, 0.9996], ["N", 0.168, 0.6622, 0.014], ["N", 0.3388, 0.9987, 0.0137], ["N", 0.1724, 0.1642, 0.0139], ["N", 0.3352, 0.4948, 0.0132], ["N", 0.501, 0.8301, 0.0145], ["N", 0.5056, 0.331, 0.0127], ["N", 0.6682, 0.6622, 0.014], ["N", 0.8389, 0.9977, 0.0139], ["N", 0.6725, 0.1646, 0.0134], ["N", 0.8355, 0.4967, 0.0131], ["N", 0.0043, 0.8281, 0.0146], ["N", 0.0036, 0.3311, 0.0134], ["Ga", 0.1667, 0.666, 0.0556], ["Ga", 0.3342, 0.0003, 0.0553], ["Ga", 0.168, 0.1669, 0.0555], ["Ga", 0.3338, 0.4991, 0.0551], ["Ga", 0.4998, 0.8332, 0.0559], ["Ga", 0.5009, 0.3331, 0.0547], ["Ga", 0.6664, 0.6654, 0.0556], ["Ga", 0.8342, 0.0003, 0.0557], ["Ga", 0.6675, 0.1668, 0.0552], ["Ga", 0.8333, 0.4991, 0.0552], ["Ga", 0.0005, 0.8325, 0.0559], ["Ga", 0.0006, 0.3331, 0.0553], ["N", 0.0, 0.5, 0.0692], ["N", 0.1667, 0.8333, 0.0692], ["N", 0.0, 0.0, 0.0692], ["N", 0.1667, 0.3333, 0.0692], ["N", 0.3333, 0.6667, 0.0692], ["N", 0.3333, 0.1667, 0.0692], ["N", 0.5, 0.5, 0.0692], ["N", 0.6667, 0.8333, 0.0692], ["N", 0.5, 0.0, 0.0692], ["N", 0.6667, 0.3333, 0.0692], ["N", 0.8333, 0.6667, 0.0692], ["N", 0.8333, 0.1667, 0.0692], ["Ga", 0.0, 0.5, 0.111], ["Ga", 0.1667, 0.8333, 0.111], ["Ga", 0.0, 0.0, 0.111], ["Ga", 0.1667, 0.3333, 0.111], ["Ga", 0.3333, 0.6667, 0.111], ["Ga", 0.3333, 0.1667, 0.111], ["Ga", 0.5, 0.5, 0.111], ["Ga", 0.6667, 0.8333, 0.111], ["Ga", 0.5, 0.0, 0.111], ["Ga", 0.6667, 0.3333, 0.111], ["Ga", 0.8333, 0.6667, 0.111], ["Ga", 0.8333, 0.1667, 0.111], ["N", 0.1667, 0.6667, 0.1247], ["N", 0.3333, 1.0, 0.1247], ["N", 0.1667, 0.1667, 0.1247], ["N", 0.3333, 0.5, 0.1247], ["N", 0.5, 0.8333, 0.1247], ["N", 0.5, 0.3333, 0.1247], ["N", 0.6667, 0.6667, 0.1247], ["N", 0.8333, 1.0, 0.1247], ["N", 0.6667, 0.1667, 0.1247], ["N", 0.8333, 0.5, 0.1247], ["N", 0.0, 0.8333, 0.1247], ["N", 1.0, 0.3333, 0.1247], ["Ga", 0.1667, 0.6667, 0.1665], ["Ga", 0.3333, 1.0, 0.1665], ["Ga", 0.1667, 0.1667, 0.1665], ["Ga", 0.3333, 0.5, 0.1665], ["Ga", 0.5, 0.8333, 0.1665], ["Ga", 0.5, 0.3333, 0.1665], ["Ga", 0.6667, 0.6667, 0.1665], ["Ga", 0.8333, 1.0, 0.1665], ["Ga", 0.6667, 0.1667, 0.1665], ["Ga", 0.8333, 0.5, 0.1665], ["Ga", 0.0, 0.8333, 0.1665], ["Ga", 1.0, 0.3333, 0.1665], ["N", 0.0, 0.5, 0.1802], ["N", 0.1667, 0.8333, 0.1802], ["N", 0.0, 0.0, 0.1802], ["N", 0.1667, 0.3333, 0.1802], ["N", 0.3333, 0.6667, 0.1802], ["N", 0.3333, 0.1667, 0.1802], ["N", 0.5, 0.5, 0.1802], ["N", 0.6667, 0.8333, 0.1802], ["N", 0.5, 0.0, 0.1802], ["N", 0.6667, 0.3333, 0.1802], ["N", 0.8333, 0.6667, 0.1802], ["N", 0.8333, 0.1667, 0.1802], ["Ga", 0.0, 0.5, 0.222], ["Ga", 0.1667, 0.8333, 0.222], ["Ga", 0.0, 0.0, 0.222], ["Ga", 0.1667, 0.3333, 0.222], ["Ga", 0.3333, 0.6667, 0.222], ["Ga", 0.3333, 0.1667, 0.222], ["Ga", 0.5, 0.5, 0.222], ["Ga", 0.6667, 0.8333, 0.222], ["Ga", 0.5, 0.0, 0.222], ["Ga", 0.6667, 0.3333, 0.222], ["Ga", 0.8333, 0.6667, 0.222], ["Ga", 0.8333, 0.1667, 0.222], ["N", 0.1667, 0.6667, 0.2357], ["N", 0.3333, 1.0, 0.2357], ["N", 0.1667, 0.1667, 0.2357], ["N", 0.3333, 0.5, 0.2357], ["N", 0.5, 0.8333, 0.2357], ["N", 0.5, 0.3333, 0.2357], ["N", 0.6667, 0.6667, 0.2357], ["N", 0.8333, 1.0, 0.2357], ["N", 0.6667, 0.1667, 0.2357], ["N", 0.8333, 0.5, 0.2357], ["N", 0.0, 0.8333, 0.2357], ["N", 1.0, 0.3333, 0.2357], ["H", 0.3333, 1.0, 0.2575], ["H", 0.1667, 0.1667, 0.2575], ["H", 0.3333, 0.5, 0.2575], ["H", 0.5, 0.8333, 0.2575], ["H", 0.6667, 0.6667, 0.2575], ["H", 0.6667, 0.1667, 0.2575], ["H", 0.8333, 0.5, 0.2575], ["H", 0.0, 0.8333, 0.2575], ["H", 1.0, 0.3333, 0.2575], ["O", 0.8723, 0.4492, 0.8071], ["O", 0.0043, 0.4966, 0.959], ["O", 0.7016, 0.4927, 0.7554], ["O", 0.4564, 0.6394, 0.8531], ["O", 0.8237, 0.6743, 0.6405], ["O", 0.8856, 0.9673, 0.7941], ["O", 0.3286, 0.9755, 0.9142], ["La", 0.8386, 0.5072, 0.6716], ["Mg", 0.5773, 0.5488, 0.8644], ["O", 0.4377, 0.4759, 0.7812], ["Mg", 0.5113, 0.6753, 0.944], ["O", 0.3996, 0.8629, 0.8515], ["La", 0.6937, 0.5044, 0.9258], ["O", 0.6651, 0.1259, 0.8459], ["O", 0.5856, 0.3227, 0.8178], ["O", 0.8279, 0.1784, 0.6368], ["La", 0.617, 0.908, 0.8765], ["Mg", 0.0043, 0.338, 0.6501], ["Mg", 0.9571, 0.9923, 0.8878], ["Mg", 0.7986, 0.1627, 0.7078], ["Mg", 0.9297, 0.5554, 0.8792], ["La", 0.1043, 0.8236, 0.7217], ["Mg", 0.0141, 0.6734, 0.9458], ["Mg", 0.4819, 0.7954, 0.7138], ["O", 0.4755, 0.2212, 0.7492], ["Mg", 0.5032, 0.8344, 0.6572], ["Mg", 0.5032, 0.1447, 0.9396], ["Mg", 0.8442, 0.8339, 0.8274], ["O", 0.6769, 0.1049, 0.9058], ["O", 0.3638, 0.8595, 0.683], ["O", 0.6609, 0.3336, 0.6397], ["Mg", 0.6566, 0.3418, 0.7264], ["O", 0.6392, 0.1976, 0.6952], ["O", 0.152, 0.8368, 0.6408], ["Mg", 0.284, 0.1648, 0.7373], ["Mg", 0.6498, 0.6723, 0.6567], ["La", 0.3328, 0.3209, 0.9237], ["Mg", 0.814, 0.2213, 0.876], ["La", 0.1994, 0.855, 0.8748], ["O", 0.6384, 0.4653, 0.6937], ["O", 0.0606, 0.6162, 0.6935], ["O", 0.8457, 0.6746, 0.9606], ["Mg", 0.4526, 0.0375, 0.7073], ["La", 0.1599, 0.1812, 0.6772], ["O", 0.3336, 0.6604, 0.9611], ["Mg", 0.7175, 0.2563, 0.8139], ["Mg", 0.402, 0.6071, 0.8924], ["O", 0.3432, 0.159, 0.9596], ["La", 0.3189, 0.7332, 0.7728], ["O", 0.5227, 0.288, 0.9126], ["O", 0.1649, 0.1934, 0.8126], ["O", 0.5074, 0.503, 0.6374], ["O", 0.1255, 0.9953, 0.7545], ["Mg", 0.0845, 0.428, 0.8813], ["Mg", 0.1893, 0.6919, 0.6602], ["La", 0.5136, 0.217, 0.8669], ["O", 0.7101, 0.9817, 0.6863], ["O", 0.8276, 0.9608, 0.9173], ["O", 0.5194, 0.9966, 0.9606], ["O", 0.7307, 0.4852, 0.8698], ["Mg", 0.6564, 0.1637, 0.6545], ["O", 0.8555, 0.9797, 0.8539], ["O", 0.6653, 0.1073, 0.7859], ["Mg", 0.8384, 0.2094, 0.7657], ["Mg", 0.8141, 0.0059, 0.6516], ["O", 0.0184, 0.9846, 0.9621], ["Mg", 0.3279, 0.9928, 0.6569], ["O", 0.6692, 0.8299, 0.9627], ["O", 0.1895, 0.2762, 0.7447], ["Mg", 0.5104, 0.6272, 0.8114], ["Mg", 0.8441, 0.317, 0.9403], ["O", 0.8443, 0.3449, 0.7377], ["Mg", 0.2495, 0.231, 0.8494], ["O", 0.328, 0.6143, 0.7316], ["O", 0.004, 0.2812, 0.7881], ["Mg", 0.8803, 0.51, 0.7665], ["Mg", 0.2283, 0.3655, 0.787], ["La", 0.1659, 0.9759, 0.8058], ["O", 0.1119, 0.5908, 0.8584], ["O", 0.4994, 0.0019, 0.6374], ["O", 0.8512, 0.1618, 0.9596], ["O", 0.4039, 0.3634, 0.8698], ["O", 0.1265, 0.1093, 0.9093], ["O", 0.8492, 0.0708, 0.7405], ["Mg", 0.5429, 0.377, 0.7814], ["Mg", 0.3591, 0.5166, 0.6587], ["O", 0.6835, 0.321, 0.9585], ["Mg", 0.4973, 0.3493, 0.6618], ["O", 0.9932, 0.709, 0.9061], ["O", 0.3311, 0.6659, 0.6389], ["O", 0.2293, 0.4678, 0.908], ["O", 0.5052, 0.5013, 0.9591], ["Mg", 0.9583, 0.135, 0.8228], ["O", 0.2817, 0.0734, 0.8509], ["O", 0.6838, 0.6433, 0.8269], ["Mg", 0.9841, 0.8467, 0.6543], ["O", 0.4514, 0.9262, 0.7388], ["O", 0.2371, 0.545, 0.8062], ["O", 0.4681, 0.7844, 0.9134], ["O", 0.9923, 0.2793, 0.6893], ["O", 0.9904, 0.0138, 0.6393], ["O", 0.1785, 0.3481, 0.6394], ["Mg", 0.1883, 0.9942, 0.9407], ["O", 0.5114, 0.6801, 0.6828], ["O", 0.0759, 0.6476, 0.7551], ["O", 0.1821, 0.8276, 0.9609], ["O", 0.012, 0.8167, 0.8367], ["O", 0.5672, 0.6002, 0.9061], ["O", 0.3524, 0.3735, 0.6871], ["O", 0.5372, 0.8106, 0.7985], ["O", 0.6643, 0.8343, 0.6356], ["La", 0.508, 0.5397, 0.7289], ["Mg", 0.4933, 0.0706, 0.767], ["Mg", 0.6863, 0.9989, 0.9408], ["Mg", 0.0377, 0.4348, 0.8192], ["La", 0.0966, 0.4496, 0.7262], ["Mg", 0.7534, 0.5134, 0.8275], ["O", 0.934, 0.8562, 0.6944], ["O", 0.9102, 0.3894, 0.9008], ["Mg", 0.7034, 0.9095, 0.7726], ["Mg", 0.5227, 0.9663, 0.8181], ["Mg", 0.359, 0.8411, 0.9406], ["Mg", 0.8379, 0.8413, 0.9474], ["Mg", 0.3014, 0.6641, 0.8409], ["Mg", 0.7934, 0.9033, 0.7138], ["O", 0.3392, 0.1693, 0.6418], ["O", 0.3595, 0.9485, 0.7949], ["O", 0.1564, 0.3144, 0.9596], ["O", 0.0115, 0.5102, 0.6386], ["Mg", 0.02, 0.1039, 0.7637], ["O", 0.2819, 0.0575, 0.6992], ["Mg", 0.1729, 0.4907, 0.9463], ["O", 0.6354, 0.7806, 0.738], ["O", 0.989, 0.2884, 0.8511], ["Mg", 0.0021, 0.1316, 0.9422]]}, "structure_after_r2scan": {"lattice_angstrom": [[9.567, 5.524, 0.0], [-9.567, 5.524, 0.0], [0.0, 0.0, 46.786]], "sites_fractional": [["Ga", 0.0024, 0.5072, 0.5997], ["Ga", 0.1631, 0.8352, 0.5981], ["Ga", 0.9991, 0.0011, 0.5995], ["Ga", 0.1697, 0.3377, 0.6002], ["Ga", 0.3314, 0.6675, 0.6004], ["Ga", 0.3366, 0.1706, 0.601], ["Ga", 0.5004, 0.501, 0.5998], ["Ga", 0.6657, 0.8313, 0.5989], ["Ga", 0.5037, 0.0006, 0.5965], ["Ga", 0.6674, 0.3339, 0.6005], ["Ga", 0.829, 0.6659, 0.6011], ["Ga", 0.8337, 0.1673, 0.5981], ["N", 0.1679, 0.6706, 0.5855], ["N", 0.3338, 0.0032, 0.5861], ["N", 0.1689, 0.1693, 0.5871], ["N", 0.3341, 0.5023, 0.5862], ["N", 0.499, 0.8307, 0.5852], ["N", 0.501, 0.3341, 0.5864], ["N", 0.666, 0.6656, 0.5856], ["N", 0.8329, 0.0001, 0.5854], ["N", 0.6693, 0.1705, 0.585], ["N", 0.8331, 0.5018, 0.5867], ["N", 0.9952, 0.8327, 0.5859], ["N", 0.0024, 0.3377, 0.5865], ["Ga", 0.1672, 0.667, 0.5441], ["Ga", 0.3331, 0.0009, 0.5442], ["Ga", 0.1673, 0.1673, 0.5448], ["Ga", 0.3337, 0.5005, 0.5445], ["Ga", 0.4996, 0.8321, 0.5439], ["Ga", 0.5002, 0.3334, 0.5446], ["Ga", 0.6669, 0.6663, 0.5443], ["Ga", 0.8331, 0.9997, 0.544], ["Ga", 0.6675, 0.1681, 0.5437], ["Ga", 0.8332, 0.5005, 0.5447], ["Ga", 0.9985, 0.8327, 0.5443], ["Ga", 0.0008, 0.3343, 0.5445], ["N", 0.0, 0.5, 0.5305], ["N", 0.1667, 0.8333, 0.5305], ["N", 0.0, 0.0, 0.5305], ["N", 0.1667, 0.3333, 0.5305], ["N", 0.3333, 0.6667, 0.5305], ["N", 0.3333, 0.1667, 0.5305], ["N", 0.5, 0.5, 0.5305], ["N", 0.6667, 0.8333, 0.5305], ["N", 0.5, 0.0, 0.5305], ["N", 0.6667, 0.3333, 0.5305], ["N", 0.8333, 0.6667, 0.5305], ["N", 0.8333, 0.1667, 0.5305], ["Ga", 0.0, 0.5, 0.4887], ["Ga", 0.1667, 0.8333, 0.4887], ["Ga", 0.0, 0.0, 0.4887], ["Ga", 0.1667, 0.3333, 0.4887], ["Ga", 0.3333, 0.6667, 0.4887], ["Ga", 0.3333, 0.1667, 0.4887], ["Ga", 0.5, 0.5, 0.4887], ["Ga", 0.6667, 0.8333, 0.4887], ["Ga", 0.5, 0.0, 0.4887], ["Ga", 0.6667, 0.3333, 0.4887], ["Ga", 0.8333, 0.6667, 0.4887], ["Ga", 0.8333, 0.1667, 0.4887], ["N", 0.1667, 0.6667, 0.475], ["N", 0.3333, 1.0, 0.475], ["N", 0.1667, 0.1667, 0.475], ["N", 0.3333, 0.5, 0.475], ["N", 0.5, 0.8333, 0.475], ["N", 0.5, 0.3333, 0.475], ["N", 0.6667, 0.6667, 0.475], ["N", 0.8333, 1.0, 0.475], ["N", 0.6667, 0.1667, 0.475], ["N", 0.8333, 0.5, 0.475], ["N", 0.0, 0.8333, 0.475], ["N", 1.0, 0.3333, 0.475], ["Ga", 0.1667, 0.6667, 0.4332], ["Ga", 0.3333, 1.0, 0.4332], ["Ga", 0.1667, 0.1667, 0.4332], ["Ga", 0.3333, 0.5, 0.4332], ["Ga", 0.5, 0.8333, 0.4332], ["Ga", 0.5, 0.3333, 0.4332], ["Ga", 0.6667, 0.6667, 0.4332], ["Ga", 0.8333, 1.0, 0.4332], ["Ga", 0.6667, 0.1667, 0.4332], ["Ga", 0.8333, 0.5, 0.4332], ["Ga", 0.0, 0.8333, 0.4332], ["Ga", 1.0, 0.3333, 0.4332], ["N", 0.0, 0.5, 0.4195], ["N", 0.1667, 0.8333, 0.4195], ["N", 0.0, 0.0, 0.4195], ["N", 0.1667, 0.3333, 0.4195], ["N", 0.3333, 0.6667, 0.4195], ["N", 0.3333, 0.1667, 0.4195], ["N", 0.5, 0.5, 0.4195], ["N", 0.6667, 0.8333, 0.4195], ["N", 0.5, 0.0, 0.4195], ["N", 0.6667, 0.3333, 0.4195], ["N", 0.8333, 0.6667, 0.4195], ["N", 0.8333, 0.1667, 0.4195], ["Ga", 0.0, 0.5, 0.3777], ["Ga", 0.1667, 0.8333, 0.3777], ["Ga", 0.0, 0.0, 0.3777], ["Ga", 0.1667, 0.3333, 0.3777], ["Ga", 0.3333, 0.6667, 0.3777], ["Ga", 0.3333, 0.1667, 0.3777], ["Ga", 0.5, 0.5, 0.3777], ["Ga", 0.6667, 0.8333, 0.3777], ["Ga", 0.5, 0.0, 0.3777], ["Ga", 0.6667, 0.3333, 0.3777], ["Ga", 0.8333, 0.6667, 0.3777], ["Ga", 0.8333, 0.1667, 0.3777], ["N", 0.1667, 0.6667, 0.364], ["N", 0.3333, 1.0, 0.364], ["N", 0.1667, 0.1667, 0.364], ["N", 0.3333, 0.5, 0.364], ["N", 0.5, 0.8333, 0.364], ["N", 0.5, 0.3333, 0.364], ["N", 0.6667, 0.6667, 0.364], ["N", 0.8333, 1.0, 0.364], ["N", 0.6667, 0.1667, 0.364], ["N", 0.8333, 0.5, 0.364], ["N", 0.0, 0.8333, 0.364], ["N", 1.0, 0.3333, 0.364], ["H", 0.3333, 1.0, 0.3422], ["H", 0.1667, 0.1667, 0.3422], ["H", 0.3333, 0.5, 0.3422], ["H", 0.5, 0.8333, 0.3422], ["H", 0.6667, 0.6667, 0.3422], ["H", 0.6667, 0.1667, 0.3422], ["H", 0.8333, 0.5, 0.3422], ["H", 0.0, 0.8333, 0.3422], ["H", 1.0, 0.3333, 0.3422], ["Ga", 0.9954, 0.4955, 0.0003], ["Ga", 0.1673, 0.8282, 0.0019], ["Ga", 0.0036, 0.9975, 0.0001], ["Ga", 0.1639, 0.3264, 0.9992], ["Ga", 0.3309, 0.6623, 0.0014], ["Ga", 0.3353, 0.1662, 0.9993], ["Ga", 0.4981, 0.4956, 0.9993], ["Ga", 0.6648, 0.8305, 0.0019], ["Ga", 0.5013, 0.9984, 0.0002], ["Ga", 0.666, 0.3295, 0.9984], ["Ga", 0.8297, 0.6645, 0.0012], ["Ga", 0.8349, 0.1641, 0.9988], ["N", 0.1631, 0.6601, 0.0146], ["N", 0.3339, 0.9983, 0.0138], ["N", 0.1678, 0.1642, 0.0136], ["N", 0.3304, 0.4938, 0.0136], ["N", 0.4977, 0.8304, 0.0144], ["N", 0.5015, 0.3312, 0.0132], ["N", 0.6635, 0.6627, 0.0144], ["N", 0.836, 0.9986, 0.0134], ["N", 0.6691, 0.1653, 0.0133], ["N", 0.8305, 0.4971, 0.0135], ["N", 1.0, 0.8303, 0.0142], ["N", 0.9992, 0.3307, 0.0134], ["Ga", 0.166, 0.6655, 0.0559], ["Ga", 0.3339, 0.0005, 0.0553], ["Ga", 0.1672, 0.1667, 0.0553], ["Ga", 0.3329, 0.4987, 0.0552], ["Ga", 0.4995, 0.8333, 0.0558], ["Ga", 0.5005, 0.3332, 0.0549], ["Ga", 0.6659, 0.6657, 0.0557], ["Ga", 0.8341, 0.0006, 0.0552], ["Ga", 0.6673, 0.1669, 0.055], ["Ga", 0.8326, 0.4992, 0.0552], ["Ga", 0.9999, 0.8333, 0.0557], ["Ga", 0.0, 0.3329, 0.0551], ["N", 0.0, 0.5, 0.0692], ["N", 0.1667, 0.8333, 0.0692], ["N", 0.0, 0.0, 0.0692], ["N", 0.1667, 0.3333, 0.0692], ["N", 0.3333, 0.6667, 0.0692], ["N", 0.3333, 0.1667, 0.0692], ["N", 0.5, 0.5, 0.0692], ["N", 0.6667, 0.8333, 0.0692], ["N", 0.5, 0.0, 0.0692], ["N", 0.6667, 0.3333, 0.0692], ["N", 0.8333, 0.6667, 0.0692], ["N", 0.8333, 0.1667, 0.0692], ["Ga", 0.0, 0.5, 0.111], ["Ga", 0.1667, 0.8333, 0.111], ["Ga", 0.0, 0.0, 0.111], ["Ga", 0.1667, 0.3333, 0.111], ["Ga", 0.3333, 0.6667, 0.111], ["Ga", 0.3333, 0.1667, 0.111], ["Ga", 0.5, 0.5, 0.111], ["Ga", 0.6667, 0.8333, 0.111], ["Ga", 0.5, 0.0, 0.111], ["Ga", 0.6667, 0.3333, 0.111], ["Ga", 0.8333, 0.6667, 0.111], ["Ga", 0.8333, 0.1667, 0.111], ["N", 0.1667, 0.6667, 0.1247], ["N", 0.3333, 1.0, 0.1247], ["N", 0.1667, 0.1667, 0.1247], ["N", 0.3333, 0.5, 0.1247], ["N", 0.5, 0.8333, 0.1247], ["N", 0.5, 0.3333, 0.1247], ["N", 0.6667, 0.6667, 0.1247], ["N", 0.8333, 1.0, 0.1247], ["N", 0.6667, 0.1667, 0.1247], ["N", 0.8333, 0.5, 0.1247], ["N", 0.0, 0.8333, 0.1247], ["N", 1.0, 0.3333, 0.1247], ["Ga", 0.1667, 0.6667, 0.1665], ["Ga", 0.3333, 1.0, 0.1665], ["Ga", 0.1667, 0.1667, 0.1665], ["Ga", 0.3333, 0.5, 0.1665], ["Ga", 0.5, 0.8333, 0.1665], ["Ga", 0.5, 0.3333, 0.1665], ["Ga", 0.6667, 0.6667, 0.1665], ["Ga", 0.8333, 1.0, 0.1665], ["Ga", 0.6667, 0.1667, 0.1665], ["Ga", 0.8333, 0.5, 0.1665], ["Ga", 0.0, 0.8333, 0.1665], ["Ga", 1.0, 0.3333, 0.1665], ["N", 0.0, 0.5, 0.1802], ["N", 0.1667, 0.8333, 0.1802], ["N", 0.0, 0.0, 0.1802], ["N", 0.1667, 0.3333, 0.1802], ["N", 0.3333, 0.6667, 0.1802], ["N", 0.3333, 0.1667, 0.1802], ["N", 0.5, 0.5, 0.1802], ["N", 0.6667, 0.8333, 0.1802], ["N", 0.5, 0.0, 0.1802], ["N", 0.6667, 0.3333, 0.1802], ["N", 0.8333, 0.6667, 0.1802], ["N", 0.8333, 0.1667, 0.1802], ["Ga", 0.0, 0.5, 0.222], ["Ga", 0.1667, 0.8333, 0.222], ["Ga", 0.0, 0.0, 0.222], ["Ga", 0.1667, 0.3333, 0.222], ["Ga", 0.3333, 0.6667, 0.222], ["Ga", 0.3333, 0.1667, 0.222], ["Ga", 0.5, 0.5, 0.222], ["Ga", 0.6667, 0.8333, 0.222], ["Ga", 0.5, 0.0, 0.222], ["Ga", 0.6667, 0.3333, 0.222], ["Ga", 0.8333, 0.6667, 0.222], ["Ga", 0.8333, 0.1667, 0.222], ["N", 0.1667, 0.6667, 0.2357], ["N", 0.3333, 1.0, 0.2357], ["N", 0.1667, 0.1667, 0.2357], ["N", 0.3333, 0.5, 0.2357], ["N", 0.5, 0.8333, 0.2357], ["N", 0.5, 0.3333, 0.2357], ["N", 0.6667, 0.6667, 0.2357], ["N", 0.8333, 1.0, 0.2357], ["N", 0.6667, 0.1667, 0.2357], ["N", 0.8333, 0.5, 0.2357], ["N", 0.0, 0.8333, 0.2357], ["N", 1.0, 0.3333, 0.2357], ["H", 0.3333, 1.0, 0.2575], ["H", 0.1667, 0.1667, 0.2575], ["H", 0.3333, 0.5, 0.2575], ["H", 0.5, 0.8333, 0.2575], ["H", 0.6667, 0.6667, 0.2575], ["H", 0.6667, 0.1667, 0.2575], ["H", 0.8333, 0.5, 0.2575], ["H", 0.0, 0.8333, 0.2575], ["H", 1.0, 0.3333, 0.2575], ["O", 0.8364, 0.4695, 0.8068], ["O", 0.9877, 0.4925, 0.9597], ["O", 0.6627, 0.5136, 0.7549], ["O", 0.4264, 0.6582, 0.8546], ["O", 0.8191, 0.6651, 0.6411], ["O", 0.8402, 0.9891, 0.7953], ["O", 0.3057, 0.9707, 0.9157], ["La", 0.8352, 0.4926, 0.6738], ["Mg", 0.5462, 0.5629, 0.8651], ["O", 0.4016, 0.4925, 0.7828], ["Mg", 0.5013, 0.6763, 0.9445], ["O", 0.3598, 0.8776, 0.8522], ["La", 0.6738, 0.5044, 0.9264], ["O", 0.6247, 0.1445, 0.847], ["O", 0.5533, 0.3428, 0.817], ["O", 0.8371, 0.168, 0.6377], ["La", 0.5738, 0.9253, 0.876], ["Mg", 0.9977, 0.3415, 0.6511], ["Mg", 0.9218, 0.9872, 0.8816], ["Mg", 0.7575, 0.1871, 0.7098], ["Mg", 0.8974, 0.569, 0.8793], ["La", 0.0348, 0.8394, 0.7258], ["Mg", 0.9967, 0.6674, 0.9458], ["Mg", 0.4388, 0.8025, 0.714], ["O", 0.438, 0.2424, 0.7504], ["Mg", 0.5032, 0.8352, 0.6576], ["Mg", 0.4966, 0.1458, 0.9378], ["Mg", 0.7944, 0.8611, 0.8286], ["O", 0.6618, 0.1201, 0.9094], ["O", 0.3591, 0.8715, 0.6816], ["O", 0.664, 0.3239, 0.6401], ["Mg", 0.6164, 0.3566, 0.7258], ["O", 0.5897, 0.2057, 0.6947], ["O", 0.1582, 0.8462, 0.6376], ["Mg", 0.2446, 0.1822, 0.7392], ["Mg", 0.6469, 0.6585, 0.6612], ["La", 0.3154, 0.3297, 0.9236], ["Mg", 0.7818, 0.2314, 0.8764], ["La", 0.1663, 0.8717, 0.8769], ["O", 0.637, 0.4943, 0.6917], ["O", 0.0307, 0.7013, 0.6868], ["O", 0.8335, 0.6738, 0.9615], ["Mg", 0.4063, 0.0379, 0.707], ["La", 0.1674, 0.1697, 0.6719], ["O", 0.3223, 0.6563, 0.9619], ["Mg", 0.6834, 0.2741, 0.8148], ["Mg", 0.3754, 0.6166, 0.8939], ["O", 0.3347, 0.1608, 0.96], ["La", 0.2748, 0.7487, 0.7725], ["O", 0.4999, 0.2906, 0.9125], ["O", 0.1246, 0.2118, 0.8189], ["O", 0.498, 0.4963, 0.6391], ["O", 0.0846, 0.019, 0.7592], ["Mg", 0.0516, 0.4443, 0.8817], ["Mg", 0.1792, 0.7038, 0.6601], ["La", 0.4808, 0.2407, 0.8649], ["O", 0.6914, 0.0144, 0.6843], ["O", 0.8169, 0.9593, 0.9163], ["O", 0.5069, 0.9959, 0.961], ["O", 0.7008, 0.5028, 0.869], ["Mg", 0.6595, 0.1482, 0.6565], ["O", 0.7973, 0.0071, 0.8543], ["O", 0.6225, 0.1213, 0.7869], ["Mg", 0.7948, 0.2252, 0.7671], ["Mg", 0.818, 0.9894, 0.656], ["O", 0.0149, 0.9916, 0.9599], ["Mg", 0.3412, 0.9877, 0.6502], ["O", 0.6649, 0.8289, 0.9626], ["O", 0.1521, 0.2934, 0.7491], ["Mg", 0.4756, 0.6452, 0.812], ["Mg", 0.819, 0.3083, 0.9392], ["O", 0.7963, 0.3558, 0.739], ["Mg", 0.1902, 0.2281, 0.8595], ["O", 0.2861, 0.6223, 0.731], ["O", 0.9662, 0.3001, 0.7881], ["Mg", 0.8385, 0.5209, 0.7658], ["Mg", 0.1969, 0.3809, 0.7921], ["La", 0.1277, 0.0031, 0.8099], ["O", 0.0778, 0.6108, 0.8588], ["O", 0.5091, 0.9984, 0.6354], ["O", 0.8401, 0.1604, 0.9589], ["O", 0.3703, 0.3768, 0.8706], ["O", 0.095, 0.1516, 0.8986], ["O", 0.8146, 0.0972, 0.7408], ["Mg", 0.5057, 0.3942, 0.7814], ["Mg", 0.3514, 0.5158, 0.6603], ["O", 0.6684, 0.3223, 0.9588], ["Mg", 0.5086, 0.3465, 0.6621], ["O", 0.9645, 0.7172, 0.9079], ["O", 0.3255, 0.6683, 0.64], ["O", 0.1983, 0.4809, 0.9078], ["O", 0.4948, 0.5011, 0.9601], ["Mg", 0.9182, 0.1585, 0.824], ["O", 0.2525, 0.088, 0.8525], ["O", 0.6516, 0.6643, 0.8274], ["Mg", 0.9833, 0.8265, 0.6576], ["O", 0.4175, 0.9398, 0.7398], ["O", 0.2001, 0.5626, 0.8068], ["O", 0.4605, 0.7947, 0.9155], ["O", 0.9389, 0.3372, 0.6904], ["O", 0.9921, 0.9986, 0.639], ["O", 0.1714, 0.3485, 0.6404], ["Mg", 0.1849, 0.9864, 0.9456], ["O", 0.499, 0.685, 0.6851], ["O", 0.0322, 0.6589, 0.7547], ["O", 0.1681, 0.8161, 0.9623], ["O", 0.9673, 0.8824, 0.8481], ["O", 0.5305, 0.5901, 0.9077], ["O", 0.3325, 0.3691, 0.6908], ["O", 0.4922, 0.8254, 0.7999], ["O", 0.6632, 0.8254, 0.6381], ["La", 0.4858, 0.5606, 0.7296], ["Mg", 0.4508, 0.0865, 0.7671], ["Mg", 0.673, 0.9932, 0.9401], ["Mg", 0.0011, 0.4579, 0.8197], ["La", 0.0657, 0.4341, 0.7328], ["Mg", 0.7162, 0.5308, 0.827], ["O", 0.8924, 0.8975, 0.6922], ["O", 0.8757, 0.4038, 0.9013], ["Mg", 0.6558, 0.9291, 0.7738], ["Mg", 0.4772, 0.9827, 0.8185], ["Mg", 0.3455, 0.8382, 0.9419], ["Mg", 0.8339, 0.8413, 0.9451], ["Mg", 0.2689, 0.6799, 0.8418], ["Mg", 0.753, 0.9298, 0.7144], ["O", 0.3463, 0.1678, 0.6421], ["O", 0.3136, 0.9648, 0.7951], ["O", 0.1449, 0.3144, 0.9593], ["O", 0.0147, 0.5182, 0.6394], ["Mg", 0.9764, 0.1203, 0.7657], ["O", 0.2319, 0.0513, 0.7053], ["Mg", 0.1554, 0.4903, 0.9473], ["O", 0.5991, 0.8038, 0.7391], ["O", 0.9478, 0.3133, 0.8505], ["Mg", 0.9846, 0.1308, 0.9374]]}, "definitions": "The barrier for holes is the channel's valence edge less the insulator's, and that for electrons is the insulator's conduction edge less the channel's. By our own rule, the glass's valence edge passes over one filled level for every 20 anions, which in oxides usually puts it 0.2 to 0.7 eV under the highest, and with nitrogen can put it further. Its conduction edge passes over up to as many empty levels that are spread over fewer than ten atoms.", "run_times": ["r²SCAN and HSE06 on the channel's crystal (4 atoms): 11 s on 16 vCPUs (Intel Xeon).", "melt, quench and vibrations of the glass with PET-MAD, 6 runs (126 atoms): 1,002 to 2,464 s each on 4 vCPUs (AMD EPYC, Intel Xeon).", "r²SCAN relaxation of the glass in the DFT code, 6 runs (126 atoms): 178 to 383 s each on 16 vCPUs (AMD EPYC, Intel Xeon).", "levels of the glass in the DFT code, once with HSE06 and twice with dielectric-dependent PBE0, 6 runs (126 atoms): 284 to 640 s each on 16 vCPUs (AMD EPYC, Intel Xeon).", "melt and quench of the insulator on the channel with PET-MAD, 10 runs (303 atoms): 754 to 2,238 s each on 16 vCPUs (AMD EPYC, Intel Xeon).", "r²SCAN relaxation of the stack in the DFT code, 10 runs (393 atoms): 368 to 1,108 s each on 16 vCPUs (AMD EPYC, Intel Xeon)."]}